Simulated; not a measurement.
{"formula": "Cs2CoAt4", "space_group": "P2_1/m", "property": "relaxed structure and formation energy", "method": {"name": "r²SCAN+rVV10", "program": "our DFT code", "known_error": "On compounds with a large volume per atom in our tests, it missed measured formation enthalpies by 0.06 eV per atom and volumes by 1.7% on average."}, "notes": ["DFT took every step of the relaxation. No distortion of lower symmetry was looked for, except any that an order of spins or orbitals brings, so the crystal may be unstable against one.", "The values with spin–orbit coupling rest on a further run, with no atom moved and the spins started along c. All the others leave it out. In our tests on six compounds, our DFT code and VASP differed by 0.01 eV per atom on average in the coupling's effect on the formation energy.", "The hull is built from a list of measured and predicted phases of these elements, in the same method. Most of those were relaxed by a learned potential and then loosely by DFT, which in a few left the potential's cell as it was.", "A label such as Cs1 counts that element's sites, in the structure's order.", "Our list of phases has no other structure of this formula, so none was compared.", "Nearly all the compounds of At from which the hull is built are copies of like elements' compounds, so a missing competing phase is likelier than usual.", "Astatine has no stable isotope, so this crystal is radioactive.", "Its gap is called direct or indirect in the zone of the magnetic cell, which is twice as large as the crystal's primitive cell and folds its bands.", "Without a U, the gap in r²SCAN+rVV10 of a compound with moments on an open d shell can be several times too narrow.", "With spin–orbit coupling a gap in r²SCAN+rVV10 is usually too narrow, so it needn't be nearer the real one than the gap without.", "r²SCAN+rVV10 can choose the wrong magnetic order, or give one to a crystal that really has none."], "caution": "Some of these results are doubtful; see the notes after them.", "structure": {"cell": {"a": 7.774, "b": 8.235, "c": 11.133, "beta": 110.9}, "sites": [["Cs", "2e", 0.167, 0.25, 0.4675], ["Cs", "2e", 0.7256, 0.25, 0.899], ["Co", "2e", 0.6036, 0.25, 0.2759], ["At", "2e", 0.2408, 0.25, 0.145], ["At", "2e", 0.6949, 0.25, 0.5346], ["At", "4f", 0.2443, 0.0081, 0.7904]], "relaxed_in": "r²SCAN+rVV10", "before_relaxation": {"source": "a guess, made by putting other elements into another crystal's structure, with its cell estimated from like compounds, by learned potentials and a fit to DFT's volumes", "space_group": "P2_1/m", "cell": {"a": 8.245, "b": 8.513, "c": 11.611, "beta": 110.17}, "sites": [["Cs", "2e", 0.1682, 0.25, 0.4618], ["Cs", "2e", 0.7227, 0.25, 0.9111], ["Co", "2e", 0.5978, 0.25, 0.2803], ["At", "2e", 0.2465, 0.25, 0.1445], ["At", "2e", 0.6902, 0.25, 0.5337], ["At", "4f", 0.2588, 0.0006, 0.7817]]}}, "values": {"formation_energy_eV_per_atom": -0.961, "energy_above_hull_meV_per_atom": 0, "band_gap_eV": 1.66, "gap_is_direct": false, "least_direct_gap_eV": 1.69, "density_g_per_cm3": 5.81, "volume_Å3_per_atom": 47.56, "magnetic_order": "antiferromagnetic", "kind_of_order_is_decided_in_this_method": true, "net_moment_μB_per_formula_unit": 0.0, "formation_energy_with_spin_orbit_eV_per_atom": -0.854, "band_gap_with_spin_orbit_eV": 1.33, "dimensions_of_bonding": 3, "is_polar": false, "nearest_neighbours_Å": {"Co–At": 2.66, "Cs–At": 3.83}, "neighbours": {"Cs1": "9 At at 3.83 to 4.26 Å and 1 Co at 4.13 Å", "Cs2": "8 At at 3.96 to 4.17 Å", "Co": "4 At (2 at 2.66, 1 at 2.67 and 1 at 2.71 Å) [CoAt₄ tetrahedron, angles 106 to 114°]", "At1": "1 Co at 2.67 Å and 4 Cs (1 at 3.83, 1 at 3.96 and 2 at 4.17 Å)", "At2": "1 Co at 2.71 Å and 5 Cs at 3.90 to 4.26 Å", "At3": "1 Co at 2.66 Å and 4 Cs at 3.96 to 4.05 Å"}, "lowest_mixture_of_other_formulas": [{"formula": "Cs3CoAt5", "space_group": "Pnma", "share_of_atoms": 0.643, "formation_energy_eV_per_atom": -1.106, "structure_is_by_analogy": true}, {"formula": "CsAt3", "space_group": "Pnma", "share_of_atoms": 0.286, "formation_energy_eV_per_atom": -0.846, "structure_is_by_analogy": true}, {"formula": "Co", "share_of_atoms": 0.071}], "energy_above_that_mixture_meV_per_atom": -9}, "notes_on_the_results": {"notes": ["The formation energy is relative to bcc Cs, ferromagnetic fcc Co (lower in r²SCAN+rVV10 than its usual form) and solid At₂ (a calculated form, as the solid has never been made).", "The relaxed crystal is itself among the listed phases, one built by analogy with a form of Rb₂CoI₄.", "r²SCAN puts the magnetic metals Cr, Fe and Co too low in energy beside many of their compounds, so one that has been made can seem unstable, most of all where that element is among its competing phases. In our tests, the formation energies of CoSb, Co₂P, Zr₂Co, HfCo₂, FeGe, FeSi and Cr₃Si lay about 0.1 to 0.2 eV per atom above measured ones, but those of Pt's alloys with Cr or Fe (CrPt₃, FePt, FePt₃ and Fe₃Pt) lay about as far below. Spin–orbit coupling, left out unless a result names it, is strong in At. In our r²SCAN tests it raised four astatides' formation energies by 0.2 eV per At atom, lowered KAtF₄'s by as much, and narrowed the astatides' gaps by up to 0.9 eV.", "Its band edges weren't searched for again with spin–orbit coupling, so its gap with that may be too wide."]}, "run_times": {"relaxation_and_ground_state": ["Our DFT code, r²SCAN+rVV10 single point, 11 runs (spin-polarised): from 31 s (14 atoms, 18 k-points, light settings) to 1.7 min (28 atoms, 8 k-points, light settings) on 16 vCPUs (Intel Xeon), summing to 9.3 min.", "Our DFT code, r²SCAN+rVV10 single point, 2 runs (14 atoms, light settings): 70 s (18 k-points) and 2.1 min (16 k-points, spin-polarised) on 4 vCPUs (Intel Xeon).", "Our DFT code, r²SCAN+rVV10 relaxation, 5 runs (spin-polarised): from 2.0 min (14 atoms, 18 k-points, 3 steps) to 20 min (14 atoms, 18 k-points, 29 steps) on 16 vCPUs (Intel Xeon), summing to 39 min.", "Our DFT code, r²SCAN+rVV10 single point with band energies, 3 runs (28 atoms, spin-polarised): from 74 s (8 k-points, bands at 11 k-points) to 26 min (36 k-points, bands at 51 k-points) on 16 vCPUs, summing to 45 min.", "Our DFT code, r²SCAN+rVV10+SOC single point with band energies (28 atoms, 8 k-points, bands at 11 k-points): 40 min on 16 vCPUs (Intel Xeon).", "Together these used 36 vCPU-hours."]}}